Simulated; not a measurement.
{"formula": "Fe2NbGe", "space_group": "Fm-3m", "property": "relaxed structure and formation energy", "method": {"name": "r²SCAN", "program": "dft", "known_error": "On magnetic metals in our tests, it missed measured formation enthalpies by 0.08 eV per atom and volumes by 2% on average. Its competing phases and elements may have used any of our builds. Put on one zero, their energies agreed within 0.13 meV per atom in nine of ten, but about one magnetic run in fifty ended in another state."}, "notes": ["A learned potential took the relaxation's first steps, and DFT finished it. No distortion of lower symmetry was looked for, except any that an order of spins or orbitals brings, so the crystal may be unstable against one.", "The hull is built from a list of measured and predicted phases of these elements, in the same method. Most of those were relaxed by a learned potential and then loosely by DFT, which in a few left the potential's cell as it was.", "In our tests the cohesive energies of 22 transition metals missed by 0.4 eV per atom on average, and a compound carries its elements' errors in proportion.", "The states at the Fermi level are averaged over about 0.1 eV.", "Our list of phases has no other structure of this formula, so none was compared.", "r²SCAN puts the magnetic metals Cr, Fe and Co too low in energy beside many of their compounds, so one that has been made can seem unstable, most of all where that element is among its competing phases. In our tests, the formation energies of CoSb, Co₂P, Zr₂Co, HfCo₂, FeGe, FeSi and Cr₃Si lay about 0.1 to 0.2 eV per atom above measured ones, but those of Pt's alloys with Cr or Fe (CrPt₃, FePt, FePt₃ and Fe₃Pt) lay about as far below.", "r²SCAN can give a metal moments that are too large, or that the real one lacks, and can choose the wrong order."], "caution": "Some of these results are doubtful; see the notes after them.", "structure": {"cell": {"a": 5.954}, "sites": [["Fe", "8c", 0.25, 0.25, 0.25], ["Nb", "4a", 0, 0, 0], ["Ge", "4b", 0.5, 0.5, 0.5]], "relaxed_in": "r²SCAN", "before_relaxation": {"source": "a calculated one from the Alexandria database", "space_group": "Fm-3m", "cell": {"a": 5.935}, "sites": [["Fe", "8c", 0.25, 0.25, 0.25], ["Nb", "4a", 0, 0, 0], ["Ge", "4b", 0.5, 0.5, 0.5]]}}, "values": {"formation_energy_eV_per_atom": -0.1, "energy_above_hull_meV_per_atom": 177, "cohesive_energy_eV_per_atom": 5.01, "band_gap_eV": 0.0, "states_at_fermi_level_per_eV_per_atom": 0.29, "unenhanced_sommerfeld_coefficient_mJ_per_K2_per_mol_of_atoms": 0.69, "density_g_per_cm3": 8.72, "volume_Å3_per_atom": 13.19, "magnetic_order": "antiferromagnetic", "kind_of_order_is_decided_in_this_method": true, "net_moment_μB_per_formula_unit": 0.0, "dimensions_of_bonding": 3, "is_polar": false, "nearest_neighbours_Å": {"Fe–Ge": 2.58, "Fe–Nb": 2.58}, "neighbours": {"Fe": "4 Ge at 2.58 Å, 4 Nb at 2.58 Å and 6 Fe at 2.98 Å", "Nb": "8 Fe at 2.58 Å and 6 Ge at 2.98 Å", "Ge": "8 Fe at 2.58 Å and 6 Nb at 2.98 Å"}, "lowest_mixture_of_other_formulas": [{"formula": "NbFeGe", "space_group": "P4/nmm", "share_of_atoms": 0.6, "formation_energy_eV_per_atom": -0.368, "structure_is_from": "our own calculations"}, {"formula": "Fe15Ge", "space_group": "Cmmm", "share_of_atoms": 0.32, "formation_energy_eV_per_atom": -0.034, "structure_is_by_analogy": true}, {"formula": "Nb5Ge3", "space_group": "I4/mcm", "share_of_atoms": 0.08, "formation_energy_eV_per_atom": -0.555, "structure_is_from": "Alexandria"}], "energy_above_that_mixture_meV_per_atom": 177}, "notes_on_the_results": {"notes": ["The formation energy is relative to ferromagnetic bcc Fe, bcc Nb and diamond Ge.", "The relaxed crystal is itself among the listed phases, one built by analogy with a form of Ru₂NbGe.", "In its magnetic order, a distortion strains the crystal by up to 2.6%, which is averaged out in the structure that is given.", "Its electrons could fill whole bands, but these overlap the next by at least 1.86 eV."]}, "run_times": {"relaxation_and_ground_state": ["The learned potential PET-OMat, first guess at the structure, which DFT may not use (4 atoms): 6 s on 4 vCPUs (AMD EPYC).", "r²SCAN single point, 2 runs (4 atoms, spin-polarised): 8 s (8×8×8 k-mesh, light settings) and 12 s (6×6×6 k-mesh) on 4 vCPUs (Intel Xeon).", "r²SCAN relaxation, 2 runs (4 atoms, 9×9×9 k-mesh, spin-polarised): 14 s (4 steps) and 17 s (6 steps) on 4 vCPUs (Intel Xeon).", "r²SCAN relaxation, 7 runs (spin-polarised): from 6 s (8 atoms, 360 k-points, 6 steps) to 26 s (8 atoms, 392 k-points, 6 steps) on 16 vCPUs, summing to 95 s.", "r²SCAN single point, 15 runs: from 6 s (4 atoms, 9×9×9 k-mesh, light settings) to 40 s (8 atoms, 768 k-points, spin-polarised) on 4 vCPUs (Intel Xeon), summing to 3.5 min.", "r²SCAN single point with band energies (8 atoms, 768 k-points, bands at 207 k-points, spin-polarised): 11 s on 16 vCPUs (AMD EPYC).", "Together these used 46 vCPU-minutes."]}}